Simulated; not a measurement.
{"formula": "Mg13Mn", "space_group": "C2/m", "property": "relaxed structure and formation energy", "method": {"name": "r²SCAN", "program": "dft", "known_error": "On magnetic metals in our tests, it missed measured formation enthalpies by 0.08 eV per atom and volumes by 2% on average. Its competing phases and elements may have used any of our builds. Put on one zero, their energies agreed within 0.13 meV per atom in nine of ten, but about one magnetic run in fifty ended in another state."}, "notes": ["A learned potential took the relaxation's first steps, and DFT finished it. No distortion of lower symmetry was looked for, except any that an order of spins or orbitals brings, so the crystal may be unstable against one.", "The hull is built from a list of measured and predicted phases of these elements, in the same method. Most of those were relaxed by a learned potential and then loosely by DFT, which in a few left the potential's cell as it was.", "In our tests the cohesive energies of 22 transition metals missed by 0.4 eV per atom on average, and a compound carries its elements' errors in proportion.", "The states at the Fermi level are averaged over about 0.1 eV.", "A label such as Mg1 counts that element's sites, in the structure's order.", "The formation energy is relative to hcp Mg and antiferromagnetic δ-Mn (lower in r²SCAN than its usual form).", "Our list of phases has no other structure of this formula, so none was compared.", "r²SCAN can give a metal moments that are too large, or that the real one lacks, and can choose the wrong order."], "structure": {"cell": {"a": 12.634, "b": 8.781, "c": 5.722, "beta": 101.84}, "sites": [["Mg", "2a", 0, 0, 0], ["Mg", "4i", 0.2168, 0, 0.367], ["Mg", "4i", 0.3894, 0, 0.0925], ["Mg", "8j", 0.0796, 0.2964, 0.3166], ["Mg", "8j", 0.1734, 0.1729, 0.81], ["Mn", "2c", 0, 0, 0.5]], "relaxed_in": "r²SCAN", "before_relaxation": {"source": "a guess, made by putting other elements into another crystal's structure, and relaxing or resizing it with learned potentials", "space_group": "C2/m", "cell": {"a": 12.51, "b": 8.686, "c": 5.841, "beta": 101.34}, "sites": [["Mg", "2a", 0, 0, 0], ["Mg", "4i", 0.2178, 0, 0.3632], ["Mg", "4i", 0.3905, 0, 0.0882], ["Mg", "8j", 0.0811, 0.298, 0.3223], ["Mg", "8j", 0.1744, 0.1726, 0.8073], ["Mn", "2c", 0, 0, 0.5]]}}, "values": {"formation_energy_eV_per_atom": 0.034, "energy_above_hull_meV_per_atom": 35, "cohesive_energy_eV_per_atom": 1.79, "band_gap_eV": 0.0, "states_at_fermi_level_per_eV_per_atom": 0.4, "unenhanced_sommerfeld_coefficient_mJ_per_K2_per_mol_of_atoms": 0.95, "density_g_per_cm3": 1.98, "volume_Å3_per_atom": 22.19, "magnetic_order": "antiferromagnetic", "kind_of_order_is_decided_in_this_method": true, "net_moment_μB_per_formula_unit": 0.0, "dimensions_of_bonding": 3, "is_polar": false, "nearest_neighbours_Å": {"Mg–Mn": 2.86, "Mg–Mg": 2.93}, "neighbours": {"Mg1": "2 Mn at 2.86 Å and 10 Mg (4 at 3.04, 2 at 3.09 and 4 at 3.21 Å) [icosahedron]", "Mg2": "12 Mg at 2.94 to 3.47 Å and 1 Mn at 2.99 Å", "Mg3": "10 Mg at 2.94 to 3.25 Å", "Mg4": "11 Mg at 3.03 to 3.58 Å and 1 Mn at 3.05 Å", "Mg5": "12 Mg at 2.93 to 3.52 Å and 1 Mn at 2.94 Å", "Mn": "12 Mg at 2.86 to 3.05 Å [icosahedron]"}, "lowest_mixture_of_other_formulas": [{"formula": "Mg", "share_of_atoms": 0.857}, {"formula": "MgMn", "space_group": "Fd-3m", "share_of_atoms": 0.143, "formation_energy_eV_per_atom": -0.008, "structure_is_by_analogy": true}], "energy_above_that_mixture_meV_per_atom": 35}, "notes_on_the_results": {"notes": ["The relaxed crystal is itself among the listed phases, one built by analogy with a form of MnZn₁₃."]}, "run_times": {"relaxation_and_ground_state": ["The learned potential PET-OMat, first guess at the structure, which DFT may not use (14 atoms): 10 s on 4 vCPUs (AMD EPYC).", "r²SCAN single point (14 atoms, 30 k-points, spin-polarised): 16 s on 4 vCPUs (AMD EPYC).", "r²SCAN single point, 8 runs (spin-polarised): from 11 s (14 atoms, 96 k-points, light settings) to 50 s (28 atoms, 192 k-points) on 16 vCPUs (AMD EPYC), summing to 2.9 min.", "r²SCAN relaxation, 4 runs (spin-polarised): from 25 s (14 atoms, 147 k-points, 5 steps) to 69 s (28 atoms, 192 k-points, 4 steps) on 16 vCPUs (AMD EPYC), summing to 3.3 min.", "r²SCAN single point with band energies (28 atoms, 192 k-points, bands at 133 k-points, spin-polarised): 98 s on 16 vCPUs (AMD EPYC).", "Together these used 2.1 vCPU-hours."]}}